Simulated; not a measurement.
{"formula": "Ag4HgGe2S7", "space_group": "Cc", "property": "self-trapping of a carrier as a small polaron", "of": {"carrier": "electron"}, "method": {"name": "r²SCAN supercell at one k-point, searched from several distortions in PBEsol, with the carrier's self-interaction avoided by taking its energy from an orbital of the distorted, neutral cell and its forces from a run with a twentieth of it, and corrected for the cell's size", "program": "VASP 6.6.1, with our DFT code for the permittivities, and pydefect 0.10.1 for the correction", "known_error": "In 34 cases in oxides and halides, of which only three were free holes, it agreed with measurement on whether a carrier traps itself."}, "notes": ["Only a few of the crystal's bonds and sites were distorted, so a trap elsewhere isn't ruled out.", "The values leave out spin–orbit coupling.", "The remaining notes are on the crystal's structure and ground state.", "r²SCAN puts Cu's and Ag's filled d levels too high, so such a compound's gap is typically 0.6 to 1.1 eV too narrow, and can close."], "structure": {"cell": {"a": 17.621, "b": 6.818, "c": 10.585, "beta": 92.79}, "sites": [["Ag", "4a", 0, 0.1067, 0], ["Ag", "4a", 0.0644, 0.2815, 0.3645], ["Ag", "4a", 0.2144, 0.3136, 0.0716], ["Ag", "4a", 0.2775, 0.1711, 0.4555], ["Hg", "4a", 0.4293, 0.1648, 0.186], ["Ge", "4a", 0.1385, 0.179, 0.7119], ["Ge", "4a", 0.3487, 0.3291, 0.7844], ["S", "4a", 0.0495, 0.3299, 0.8215], ["S", "4a", 0.1074, 0.1254, 0.1683], ["S", "4a", 0.1638, 0.3384, 0.5404], ["S", "4a", 0.2439, 0.1703, 0.8556], ["S", "4a", 0.3147, 0.3594, 0.2522], ["S", "4a", 0.3902, 0.1855, 0.6122], ["S", "4a", 0.4342, 0.2882, 0.9418]], "relaxed_in": "r²SCAN", "starting_structure": "a calculated one from the Materials Project"}, "values": {"trapping_energy_eV": 0.0}, "ground_state": {"method": "r²SCAN", "program": "our DFT code", "energy_above_hull_meV_per_atom": 3, "magnetic_order": "none"}, "notes_on_the_results": {"notes": ["The supercell has 84 atoms, and its images lie 10.6 Å apart. In that cell, at one mean-value k-point, away from Γ, VASP relaxed five starting distortions with PBEsol, in which none bound the electron, and then the likeliest that hadn't stayed localised with r²SCAN. In r²SCAN, at that k-point, the undistorted cell's lowest empty orbital is 54% on S, 16% on Hg, 15% on Ge and 15% on Ag, counting only what lies within spheres about the atoms, which would miss much of it if it is s-like.", "No self-trapped electron was found. Held on and around one Ge (one with 4 S neighbours), it costs 0.52 eV more than a free electron at the conduction-band bottom, and is on the verge of spreading out. So the trapping energy is given as 0. A large polaron, wider than the cell, isn't ruled out.", "A starting distortion around a single atom was calculated for Ge and Ag, and for no other element. A lower state may have been missed, since the starting structures covered two of the four sites of Ag."]}, "run_times": {"this_property": ["Our DFT code, r²SCAN DFPT Γ-point phonons, permittivity and Born charges with their ground state (28 atoms, 45 k-points, 144-point k-mesh for the density and further k-points of its own for the field's response): 14 min on 16 vCPUs (AMD EPYC).", "Our DFT code, r²SCAN DFPT Γ-point phonons with their ground state (28 atoms, 162 k-points): 23 min on 16 vCPUs (AMD EPYC).", "pydefect, finite-size charge corrections, 3 runs: 4 to 6 s each on 4 vCPUs (AMD EPYC), summing to 14 s."]}}